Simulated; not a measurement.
{"material": "amorphous Al₀.₈Ti₀.₂O₁.₆ on GaN", "family": "amorphous insulators on GaN and silicon carbide", "design": {"channel": "GaN", "host": "Al", "guest": "Ti", "share": 0.2, "nitrogen": 0}, "what": "one cell of amorphous Al₀.₈Ti₀.₂O₁.₆", "formula": "Al36Ti9O72", "method": "Quenched from the melt with the learned potential PET-MAD, which also gave the vibrations, and relaxed with its cell in r²SCAN (our DFT code). The gap with vibrations is from one snapshot, so its difference from the gap at rest is noisy. A gap is at Γ. It passes over one filled level for every 20 anions, and up to as many empty ones that are spread over fewer than ten atoms. Our DFT code is version 0.2.0, and VASP is version 6.6.1, in our patched build r10. PET-MAD gives forces in two ways, as the gradient of its energy and by a quicker direct prediction, which needn't agree with it. This cell was quenched with the gradient, and the glasses in the method's own check against measurements with the direct forces. The optical permittivity is from r²SCAN in VASP.", "check_against_measurements": {"summary": "Barriers for holes were compared with 18 photoemission values from three groups, mostly of simple oxides on GaN. A change of insulator within one group's values was 0.63 eV off, against 1.03 eV for predicting no change, but among the metal oxides alone it was hardly better than predicting no change. Barriers for electrons failed the same check (1.6 eV off, no better than no change), and oxynitrides, the interface's own dipole and the other properties are unchecked.", "properties": {"barrier for holes": {"bar": "missed, with an error in a change of 0.63 eV, where 0.5 was allowed and predicting no change gives 1.03", "least_change_taken_as_resolved": "0.65 eV"}}, "failed": {"barrier for electrons": "an error in a change of 1.63 eV, against a bar of 0.50 and 1.60 for predicting no change"}}, "known_limit": "Against 12 measured cases on GaN and SiC, ten of this method's conduction edges were within about 0.8 eV, as often high as low. MgO's was about 3 eV too low, and that of an oxide of Al and Ti 1.5 eV too high. So a change in the barrier for electrons between insulators was no better than predicting none.", "caveats": ["By our own rule, a cell is partly crystallised if its cations' strongest Bragg peak is over half a perfect crystal's. Glassy ones have 0.15 to 0.4 of it, and some lie between.", "The hybrid's gaps of these glasses can miss those of real films by about 2 eV either way. Silica's is 9.9 eV against a measured 8.9 (Afanas'ev and Stesmans, 2000), and MgO's barriers on GaN are 2.3 eV for holes and 0.1 for electrons, against a measured 1.2 and 2.8 (Supardan and colleagues, 2019)."], "quench_ps": 14.7, "partly_crystallised": false, "density_g_cm3": 3.246, "optical_permittivity_zz": 3.275, "gap_ev": {"r2scan": 3.747, "hse06": 5.082, "dielectric_dependent_pbe0": 6.441, "dielectric_dependent_pbe0_with_vibrations": 6.337}, "cations": {"Al": {"anions_around": 4.694, "median_bond_angstrom": 1.815}, "Ti": {"anions_around": 5.556, "median_bond_angstrom": 1.952}}, "largest_force_left_ev_angstrom": 0.043, "structure_from_learned_potential": {"lattice_angstrom": [[10.953, 0.0, 0.0], [0.0, 10.953, 0.0], [0.0, 0.0, 10.953]], "sites_fractional": [["O", 0.0316, 0.038, 0.8008], ["O", 0.9944, 0.3056, 0.4174], ["O", 0.5536, 0.5819, 0.8021], ["O", 0.4647, 0.1314, 0.9834], ["Al", 0.2221, 0.89, 0.9268], ["Al", 0.5543, 0.7932, 0.5298], ["Al", 0.8251, 0.4894, 0.6798], ["Al", 0.749, 0.6008, 0.408], ["O", 0.9528, 0.1612, 0.5814], ["O", 0.0806, 0.9178, 0.007], ["O", 0.732, 0.1859, 0.4627], ["Al", 0.536, 0.5282, 0.9554], ["Ti", 0.6642, 0.9654, 0.7764], ["O", 0.4621, 0.8454, 0.4073], ["Al", 0.6388, 0.272, 0.8038], ["Al", 0.3078, 0.4564, 0.1406], ["Al", 0.5307, 0.745, 0.8154], ["O", 0.8425, 0.8314, 0.9943], ["O", 0.1765, 0.4099, 0.8356], ["Al", 0.8937, 0.1732, 0.4319], ["O", 0.5806, 0.1211, 0.7712], ["Al", 0.7452, 0.135, 0.033], ["O", 0.2335, 0.8101, 0.7892], ["Al", 0.4995, 0.4545, 0.7235], ["O", 0.2908, 0.6115, 0.2117], ["O", 0.879, 0.5978, 0.0602], ["Al", 0.1633, 0.8878, 0.474], ["Ti", 0.3503, 0.7011, 0.3431], ["O", 0.6961, 0.7391, 0.1665], ["O", 0.6807, 0.4925, 0.023], ["O", 0.0634, 0.6284, 0.9386], ["O", 0.8632, 0.576, 0.8163], ["O", 0.4769, 0.4025, 0.1689], ["Al", 0.0416, 0.3024, 0.5863], ["O", 0.388, 0.547, 0.0176], ["O", 0.713, 0.4962, 0.2733], ["O", 0.6755, 0.0055, 0.9636], ["O", 0.3649, 0.553, 0.4462], ["O", 0.4744, 0.7153, 0.2263], ["Al", 0.0922, 0.7864, 0.7131], ["Al", 0.2887, 0.0059, 0.2887], ["Al", 0.3606, 0.3871, 0.4216], ["O", 0.1378, 0.4611, 0.1074], ["Ti", 0.6702, 0.8406, 0.0225], ["O", 0.9675, 0.4152, 0.6762], ["O", 0.1378, 0.6306, 0.4275], ["O", 0.4666, 0.9018, 0.8212], ["O", 0.6282, 0.7011, 0.4227], ["Al", 0.6718, 0.0235, 0.4841], ["O", 0.2844, 0.8132, 0.0535], ["Al", 0.1592, 0.1322, 0.8186], ["Al", 0.3983, 0.2711, 0.9425], ["Ti", 0.0799, 0.3817, 0.2856], ["O", 0.1068, 0.6262, 0.684], ["O", 0.1562, 0.0177, 0.1937], ["O", 0.1705, 0.4141, 0.552], ["O", 0.0675, 0.9073, 0.6069], ["O", 0.5278, 0.7196, 0.9842], ["Al", 0.0178, 0.6835, 0.3319], ["Al", 0.153, 0.852, 0.152], ["O", 0.8953, 0.0714, 0.0367], ["Al", 0.9499, 0.0171, 0.6574], ["O", 0.5259, 0.1055, 0.4912], ["Al", 0.1293, 0.3503, 0.9859], ["O", 0.6448, 0.1896, 0.1597], ["O", 0.7397, 0.3957, 0.7751], ["O", 0.1099, 0.1895, 0.9671], ["O", 0.3476, 0.2645, 0.5327], ["Al", 0.2733, 0.3288, 0.6794], ["O", 0.9145, 0.0624, 0.3153], ["O", 0.3444, 0.2265, 0.7964], ["O", 0.2636, 0.7837, 0.5513], ["Al", 0.3675, 0.1019, 0.5271], ["Al", 0.8082, 0.4194, 0.9241], ["O", 0.9945, 0.5223, 0.2691], ["O", 0.8442, 0.9693, 0.5257], ["Al", 0.3499, 0.8539, 0.6808], ["O", 0.2474, 0.0302, 0.4423], ["O", 0.4064, 0.092, 0.2408], ["O", 0.631, 0.9188, 0.6053], ["O", 0.9694, 0.3969, 0.9396], ["O", 0.571, 0.3302, 0.648], ["Al", 0.5148, 0.0774, 0.1289], ["Al", 0.3919, 0.6947, 0.0875], ["Ti", 0.8735, 0.9097, 0.3769], ["Al", 0.9086, 0.6976, 0.9182], ["Al", 0.0355, 0.5856, 0.0999], ["Al", 0.42, 0.0643, 0.818], ["O", 0.2701, 0.0322, 0.8819], ["O", 0.6967, 0.9278, 0.3539], ["O", 0.0359, 0.8494, 0.3793], ["Ti", 0.2187, 0.5757, 0.5563], ["Al", 0.5895, 0.8181, 0.2837], ["O", 0.4715, 0.7444, 0.6582], ["O", 0.7692, 0.5236, 0.5409], ["Al", 0.5879, 0.2538, 0.5092], ["O", 0.0613, 0.7246, 0.1789], ["O", 0.5142, 0.3713, 0.8783], ["O", 0.1483, 0.2242, 0.6845], ["O", 0.6793, 0.805, 0.8362], ["O", 0.5705, 0.9254, 0.1463], ["Al", 0.9407, 0.9448, 0.9084], ["Ti", 0.0446, 0.1131, 0.1043], ["O", 0.0311, 0.2579, 0.1818], ["O", 0.2898, 0.3251, 0.0396], ["O", 0.9681, 0.8073, 0.8102], ["Ti", 0.605, 0.3533, 0.2366], ["O", 0.8615, 0.7092, 0.3629], ["O", 0.5262, 0.3459, 0.3895], ["Al", 0.7441, 0.589, 0.1414], ["Ti", 0.0491, 0.5091, 0.8103], ["O", 0.7398, 0.261, 0.9395], ["O", 0.8213, 0.0015, 0.7667], ["O", 0.3527, 0.4722, 0.675], ["O", 0.2555, 0.3784, 0.2968], ["O", 0.2519, 0.8428, 0.2953], ["O", 0.358, 0.016, 0.66]]}, "structure_after_r2scan": {"lattice_angstrom": [[11.261, 0.105, 0.201], [0.105, 10.695, -0.047], [0.201, -0.047, 10.853]], "sites_fractional": [["O", 0.0098, 0.0395, 0.8068], ["O", 0.9983, 0.3135, 0.4214], ["O", 0.5457, 0.581, 0.8006], ["O", 0.4546, 0.1258, 0.9841], ["Al", 0.2506, 0.8888, 0.9193], ["Al", 0.5569, 0.7977, 0.5309], ["Al", 0.8302, 0.4857, 0.6767], ["Al", 0.7543, 0.6036, 0.4053], ["O", 0.9672, 0.1552, 0.5729], ["O", 0.0931, 0.9085, 0.003], ["O", 0.7413, 0.191, 0.4643], ["Al", 0.5388, 0.5297, 0.9573], ["Ti", 0.6713, 0.9754, 0.7712], ["O", 0.4669, 0.8547, 0.4117], ["Al", 0.6391, 0.2709, 0.8025], ["Al", 0.3068, 0.4579, 0.1416], ["Al", 0.5216, 0.7473, 0.8184], ["O", 0.837, 0.8335, 0.995], ["O", 0.1714, 0.4041, 0.8463], ["Al", 0.9003, 0.1781, 0.4301], ["O", 0.5734, 0.1185, 0.7715], ["Al", 0.7465, 0.1323, 0.0356], ["O", 0.2246, 0.8068, 0.782], ["Al", 0.4871, 0.4514, 0.7273], ["O", 0.2975, 0.6158, 0.2183], ["O", 0.8775, 0.6031, 0.0643], ["Al", 0.1641, 0.8877, 0.4704], ["Ti", 0.3549, 0.706, 0.3507], ["O", 0.6931, 0.7408, 0.1652], ["O", 0.682, 0.493, 0.0201], ["O", 0.0548, 0.6294, 0.9354], ["O", 0.8582, 0.5705, 0.8194], ["O", 0.4763, 0.4044, 0.17], ["Al", 0.0504, 0.2958, 0.5874], ["O", 0.39, 0.5466, 0.0179], ["O", 0.7142, 0.4962, 0.2722], ["O", 0.6776, 0.0089, 0.9601], ["O", 0.3607, 0.5508, 0.4462], ["O", 0.478, 0.7166, 0.2323], ["Al", 0.0858, 0.7828, 0.7194], ["Al", 0.2827, 0.0133, 0.2871], ["Al", 0.364, 0.3823, 0.416], ["O", 0.1409, 0.4717, 0.1108], ["Ti", 0.6664, 0.8419, 0.0207], ["O", 0.9711, 0.4097, 0.6786], ["O", 0.125, 0.6123, 0.429], ["O", 0.4251, 0.8873, 0.8413], ["O", 0.6315, 0.7023, 0.422], ["Al", 0.6826, 0.0248, 0.4818], ["O", 0.2935, 0.8152, 0.0561], ["Al", 0.1341, 0.1286, 0.828], ["Al", 0.3969, 0.2714, 0.9409], ["Ti", 0.0845, 0.3957, 0.2956], ["O", 0.1031, 0.6212, 0.6844], ["O", 0.1564, 0.0214, 0.1937], ["O", 0.1755, 0.4025, 0.554], ["O", 0.0692, 0.9034, 0.6087], ["O", 0.5321, 0.7158, 0.9903], ["Al", 0.0179, 0.6839, 0.3345], ["Al", 0.159, 0.851, 0.1481], ["O", 0.8939, 0.0676, 0.047], ["Al", 0.9496, 0.0145, 0.6546], ["O", 0.5389, 0.1068, 0.4856], ["Al", 0.1284, 0.3461, 0.0002], ["O", 0.6388, 0.1898, 0.1594], ["O", 0.7469, 0.385, 0.7674], ["O", 0.0979, 0.1854, 0.9805], ["O", 0.3532, 0.2575, 0.5267], ["Al", 0.277, 0.3181, 0.6758], ["O", 0.926, 0.0727, 0.3011], ["O", 0.3606, 0.2327, 0.7885], ["O", 0.2656, 0.7752, 0.5386], ["Al", 0.382, 0.0916, 0.5143], ["Al", 0.8084, 0.413, 0.9177], ["O", 0.9853, 0.5264, 0.2676], ["O", 0.8502, 0.9706, 0.5123], ["Al", 0.3423, 0.8446, 0.6739], ["O", 0.2484, 0.0325, 0.4458], ["O", 0.4023, 0.0986, 0.2476], ["O", 0.6387, 0.9177, 0.6019], ["O", 0.9653, 0.395, 0.9467], ["O", 0.5722, 0.3339, 0.6483], ["Al", 0.5085, 0.0826, 0.1294], ["Al", 0.3972, 0.6945, 0.0954], ["Ti", 0.877, 0.9083, 0.3631], ["Al", 0.9028, 0.6945, 0.9185], ["Al", 0.0293, 0.5887, 0.0991], ["Al", 0.4108, 0.0647, 0.81], ["O", 0.2584, 0.042, 0.8694], ["O", 0.7052, 0.9305, 0.3455], ["O", 0.0369, 0.8509, 0.3821], ["Ti", 0.2133, 0.5694, 0.5558], ["Al", 0.5918, 0.8214, 0.2843], ["O", 0.4717, 0.7471, 0.6575], ["O", 0.785, 0.5265, 0.5364], ["Al", 0.595, 0.258, 0.5071], ["O", 0.0651, 0.7267, 0.1803], ["O", 0.5172, 0.3695, 0.8835], ["O", 0.1508, 0.2171, 0.692], ["O", 0.6648, 0.8111, 0.8337], ["O", 0.568, 0.9291, 0.147], ["Al", 0.9536, 0.9385, 0.9282], ["Ti", 0.032, 0.1161, 0.1288], ["O", 0.0367, 0.2722, 0.1884], ["O", 0.287, 0.3215, 0.0427], ["O", 0.9577, 0.8094, 0.8099], ["Ti", 0.6039, 0.3572, 0.2325], ["O", 0.8627, 0.7176, 0.3598], ["O", 0.5291, 0.3484, 0.3886], ["Al", 0.7424, 0.5881, 0.1387], ["Ti", 0.0463, 0.4983, 0.8151], ["O", 0.7386, 0.2578, 0.9391], ["O", 0.8075, 0.0333, 0.7345], ["O", 0.3455, 0.4696, 0.678], ["O", 0.2575, 0.3799, 0.2967], ["O", 0.2517, 0.846, 0.2982], ["O", 0.3728, 0.0061, 0.6509]]}, "run_times": ["r²SCAN and HSE06 on the channel's crystal in our DFT code (4 atoms): 11 s on 16 vCPUs (Intel Xeon).", "melt and quench of the insulator on the channel with PET-MAD, 10 runs (307 atoms): 902 to 2,682 s each on 16 vCPUs (AMD EPYC, Intel Xeon).", "r²SCAN relaxation of the stack in our DFT code, 10 runs (397 atoms): 417 to 800 s each on 16 vCPUs (AMD EPYC, Intel Xeon).", "melt, quench and vibrations of the glass with PET-MAD, on its energy's gradient, 6 runs (117 atoms): 2,584 to 2,956 s each on 4 vCPUs (Intel Xeon).", "r²SCAN relaxation of the glass in our DFT code, 6 runs (117 atoms): 108 to 408 s each on 16 vCPUs (AMD EPYC, Intel Xeon).", "levels of the glass in our DFT code, once with HSE06 and twice with dielectric-dependent PBE0, 6 runs (117 atoms): 160 to 321 s each on 16 vCPUs (AMD EPYC, Intel Xeon)."]}